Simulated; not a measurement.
{"formula": "GaSnO2F", "space_group": "P4mm", "property": "refractive index and optical absorption", "method": {"name": "r²SCAN by independent particles, moved to HSE06's gap, without excitons, local fields, phonons or spin–orbit coupling", "program": "dft", "known_error": "In our tests on 54 crystals with direct gaps over 1.2 eV, it missed the refractive index measured below the gap by 3% on average, while Abbe numbers were about a quarter too high, and absorption near the edge was often only half the measured."}, "notes": ["Local fields would lower the index and the absorption most for light polarised perpendicular to its layers. In our tests on four layered semiconductors, that index less the one within the layers was 0.2 to 0.6 too high, so a large birefringence may be half the real one, and a small one many times too small or of the wrong sign.", "The onsets share the error of HSE06's gap. In our tests on 31 oxides and halides of Zn, Cd, Ga, In, Ge, Sn or Sb, HSE06's gap was nearly always narrower than the measured one, by 0.55 eV on average.", "The remaining notes are on the crystal's structure and ground state.", "The gap in r²SCAN is typically 20 to 30% too narrow, by our tests."], "structure": {"cell": {"a": 3.747, "c": 4.894}, "sites": [["Ga", "1a", 0, 0, 0], ["Sn", "1b", 0.5, 0.5, 0.3842], ["O", "2c", 0.5, 0, 0.1211], ["F", "1a", 0, 0, 0.6279]], "relaxed_in": "r²SCAN", "starting_structure": "a calculated one from the Open Quantum Materials Database"}, "values": {"refractive_index_at_long_wavelengths": 2.01, "electronic_permittivity": 4.04, "refractive_index_at_589_nm": 2.07, "refractive_index_at_589_nm_by_polarisation": {"across c": 2.1, "along c": 2.01}, "birefringence_at_long_wavelengths": 0.08, "birefringence_at_589_nm": 0.088, "abbe_number": 22, "onset_of_direct_absorption_at_1_per_μm_eV": 3.99, "onset_above_band_gap_eV": 0.71, "onset_of_direct_absorption_at_10_per_μm_eV": 4.32, "direct_absorption_at_589_nm_per_μm": 0, "efficiency_of_an_ideal_solar_cell_0.5_μm_thick_by_direct_absorption_percent": 0.0}, "ground_state": {"method": "r²SCAN", "program": "dft", "energy_above_hull_meV_per_atom": 85, "magnetic_order": "none"}, "notes_on_the_results": {"notes": ["Every transition is moved up by 0.72 eV, which makes the least direct gap 3.96 eV, as in HSE06. The band gap in HSE06 is 3.28 eV, and without phonons nothing is absorbed between the two.", "The transition across r²SCAN's least direct gap, at Z, is allowed: its Kane energy 2|p|²/m is 2.16 eV, as a mean over polarisations (0.00 across c and 6.5 along c).", "Some polarisation reaches 1 per μm at 3.96 eV, and at 4.19 eV all of them do, a spread of 0.23 eV. By axis, it is first reached at 4.19 eV across c and 3.96 eV along c.", "Up to 11 eV, the mean ε₂, smoothed by 0.1 eV, has peaks of 5.6 at 5.4 eV, 5.1 at 6.9 eV, 6.1 at 8.0 eV and 3.8 at 9.7 eV."]}, "run_times": {"this_property": ["HSE06 single point with band energies (5 atoms, 180 k-points, bands at 2 k-points): 11 s on 16 vCPUs (AMD EPYC).", "r²SCAN single point with independent-particle optics (5 atoms, 256 k-points, 39 bands, k·p interpolation between the k-points): 17 s on 4 vCPUs (AMD EPYC).", "r²SCAN single point with independent-particle optics (5 atoms, 256 k-points, 1 k-point for the optics, 9 empty bands): 7 s on 4 vCPUs (AMD EPYC).", "Together these used 4.5 vCPU-minutes."]}}